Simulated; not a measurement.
{"formula": "BaHf(AsO4)2", "space_group": "P-3", "property": "relaxed structure and formation energy", "method": {"name": "r²SCAN", "program": "dft", "known_error": "On oxides and halides in our tests, it missed measured formation enthalpies by 0.07 eV per atom and volumes by 1% on average. Its competing phases and elements may have used any of our builds. Put on one zero, their energies agreed within 0.13 meV per atom in nine of ten, but about one magnetic run in fifty ended in another state."}, "notes": ["A learned potential took the relaxation's first steps, and DFT finished it. No distortion of lower symmetry was looked for, except any that an order of spins or orbitals brings, so the crystal may be unstable against one.", "The values with spin–orbit coupling rest on a further run, with no atom moved. All the others leave it out.", "The hull is built from a list of measured and predicted phases of these elements, in the same method. Most of those were relaxed by a learned potential and then loosely by DFT, which in a few left the potential's cell as it was.", "In our tests the cohesive energies of 22 transition metals missed by 0.4 eV per atom on average, and a compound carries its elements' errors in proportion.", "A label such as O1 counts that element's sites, in the structure's order.", "The formation energy is relative to bcc Ba, hcp Hf, black As (not its usual form) and O₂ molecules.", "The gap in r²SCAN is typically 20 to 30% too narrow, by our tests."], "structure": {"cell": {"a": 5.273, "c": 7.719}, "sites": [["Ba", "1a", 0, 0, 0], ["Hf", "1b", 0, 0, 0.5], ["As", "2d", "1/3", "2/3", 0.2596], ["O", "2d", "1/3", "2/3", 0.0452], ["O", "6g", 0.0741, 0.3352, 0.3333]], "relaxed_in": "r²SCAN", "before_relaxation": {"source": "a calculated one from the Alexandria database", "space_group": "P-3", "cell": {"a": 5.393, "c": 7.801}, "sites": [["Ba", "1a", 0, 0, 0], ["Hf", "1b", 0, 0, 0.5], ["As", "2d", "1/3", "2/3", 0.2607], ["O", "2d", "1/3", "2/3", 0.0446], ["O", "6g", 0.0846, 0.3319, 0.3342]]}}, "values": {"formation_energy_eV_per_atom": -2.401, "energy_above_hull_meV_per_atom": 14, "cohesive_energy_eV_per_atom": 5.47, "band_gap_eV": 4.94, "gap_is_direct": false, "least_direct_gap_eV": 4.97, "density_g_per_cm3": 5.3, "volume_Å3_per_atom": 15.49, "magnetic_order": "none", "formation_energy_with_spin_orbit_eV_per_atom": -2.399, "band_gap_with_spin_orbit_eV": 4.94, "least_direct_gap_with_spin_orbit_eV": 4.94, "dimensions_of_bonding": 3, "is_polar": false, "nearest_neighbours_Å": {"As–O": 1.65, "Hf–O": 2.06, "Ba–O": 3.03}, "neighbours": {"Ba": "12 O (6 at 3.03 and 6 at 3.06 Å) [distorted BaO₁₂ cuboctahedron]", "Hf": "6 O at 2.06 Å [HfO₆ octahedron, angles 85 to 95°]", "As": "4 O (1 at 1.65 and 3 at 1.69 Å) [AsO₄ tetrahedron]", "O1": "1 As at 1.65 Å and 3 Ba at 3.06 Å", "O2": "1 As at 1.69 Å, 1 Hf at 2.06 Å (As–O–Hf 144°) and 1 Ba at 3.03 Å"}, "shortest_distances_of_other_pairs_Å": {"Ba–Hf": 3.86}, "lowest_mixture_of_other_formulas": [{"formula": "Hf2O(AsO4)2", "space_group": "C2/m", "share_of_atoms": 0.542, "formation_energy_eV_per_atom": -2.492, "structure_is_by_analogy": true}, {"formula": "Ba2As2O7", "space_group": "P-1", "share_of_atoms": 0.458, "formation_energy_eV_per_atom": -2.28, "structure_is_from": "the Materials Project"}], "energy_above_that_mixture_meV_per_atom": -6}, "notes_on_the_results": {"notes": ["Through its 12 O, Ba shares faces with 2 Hf, and edges with 6 Ba and 6 As. Through its 6 O, Hf shares faces with 2 Ba, and corners with 6 As. Through its 4 O, As shares edges with 3 Ba, and corners with 3 Hf.", "The crystal lies 14 meV per atom above another structure of this formula, one from OQMD in space group C2/m. That structure has a formation energy of −2.415 eV per atom and 15.9 Å³ per atom, and is listed with 12 atoms in its primitive cell. On its own mesh of k-points, that structure's gap is 4.9 eV in r²SCAN.", "No moments survive from a start with parallel spins.", "The band gap is indirect, from a point near k = (0.33, 0.33, 0.08) to Γ. The least direct gap lies at Γ. Here k is in the reciprocal axes of the conventional cell."]}, "run_times": {"relaxation_and_ground_state": ["The learned potential PET-MAD, first guess at the structure, which DFT may not use (12 atoms): 16 s on 4 vCPUs (AMD EPYC).", "r²SCAN single point, 3 runs (12 atoms): from 6 s (36 k-points) to 10 s (192 k-points) on 4 vCPUs (AMD EPYC), summing to 26 s.", "r²SCAN relaxation (12 atoms, 48 k-points, 5 steps): 12 s on 4 vCPUs (AMD EPYC).", "r²SCAN single point with band energies, 2 runs (12 atoms, 48 k-points): 7 s (bands at 10 k-points) and 18 s (bands at 73 k-points) on 4 vCPUs (AMD EPYC).", "r²SCAN+SOC single point with band energies (12 atoms, 36 k-points, bands at 8 k-points): 6 s on 16 vCPUs (AMD EPYC).", "Together these used 6.9 vCPU-minutes."]}}